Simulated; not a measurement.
{"formula": "Na8TiAs4", "space_group": "Fd-3m", "property": "large polarons", "method": {"name": "r²SCAN, by Fröhlich's model and Feynman's solution of it, from the band masses, the Born charges and the vibrations at Γ", "program": "dft", "known_error": "In our tests on six simple semiconductors and halides, the electrons' coupling lay within 20% of the value that follows from measurements in five (listed by Devreese, arXiv:cond-mat/0004497) and was half of it in CuCl (whose measured phonon we took from memory), and holes, edges of d or f bands and compounds of Pb, Bi or Po weren't tested."}, "notes": ["Spin–orbit coupling is left out. Where an edge is made of the levels of As, other than s levels, it can change that carrier's mass severalfold, and the other values change with the mass.", "Masses are in electron masses, at the polar phonons' energy from each band edge, and α is the Fröhlich coupling. The model leaves out short-range forces, which can trap a carrier whatever its α.", "Here k is in the reciprocal vectors of the cell that is given.", "The remaining notes are on the crystal's structure and ground state.", "The gap in r²SCAN is typically 20 to 30% too narrow, by our tests."], "structure": {"origin_choice": 2, "cell": {"a": 13.717}, "sites": [["Na", "16c", 0, 0, 0], ["Na", "48f", 0.4039, 0.125, 0.125], ["Ti", "8a", 0.125, 0.125, 0.125], ["As", "32e", 0.23, 0.23, 0.23]], "relaxed_in": "r²SCAN", "starting_structure": "a calculated one from the Materials Project"}, "values": {"electron_frohlich_coupling": null, "electron_polaron_binding_meV": null, "electron_polaron_mass_m_e": null, "hole_frohlich_coupling": 1.85, "hole_polaron_binding_meV": 46, "hole_polaron_mass_m_e": 1.8, "mean_longitudinal_polar_phonon_meV": 24}, "ground_state": {"method": "r²SCAN", "program": "dft", "energy_above_hull_meV_per_atom": 0, "magnetic_order": "none"}, "notes_on_the_results": {"notes": ["ε∞ is 5.84 and ε₀ is 9.96, and 1/ε∞ − 1/ε₀, as a mean over directions, is 0.0709. The longitudinal polar modes that screen most lie between 15 and 28 meV.", "Electrons, at a point near k = (0.67, 0.67, 0.03): the conductivity mass is 5.0, and α uses ⟨√m⟩² = 7.6. Summed over the polar modes, α is 4.70, and with a mean phonon of 24 meV the length √(ħ/2mω) is 4.6 Å. The polaron is bound by 121 meV, and its mass is 38. With the band's anisotropy, the coupling adds to the polaron's mass, to first order, as α = 7.61 would in a round band. By direction and band, the masses run from about 1.8 to 40 or more, so one mass stands for them only roughly. The polaron's mass is unsure, since at so strong a coupling it rises steeply with any error in α, and the carrier may trap itself. Another valley at Γ, 0.08 eV further from the gap, is left out. None of these numbers for the electrons counts as a value, since in some directions their band turns back short of the energy at which its mass is fitted, so that the fitted masses jump from one direction to the next.", "Holes, at Γ: the conductivity mass is 1.3, and α uses ⟨√m⟩² = 1.2, over 3 bands. Summed over the polar modes, α is 1.85, and with a mean phonon of 24 meV the length √(ħ/2mω) is 11.6 Å. The polaron is bound by 45.6 meV, and its mass is 1.8. The bands' mixing, which is left out, would make the polaron heavier.", "Each band within 0.12 eV of an edge is calculated out to 0.4 Å⁻¹ from it, and interpolated smoothly between the calculated directions. The conductivity mass is from the carriers' mean squared speed in those bands, by Boltzmann's weights. Their kT is set to two fifths of the phonons' energy, so that a parabolic band's current would be carried at that energy.", "For the coupling and the range of masses, a band is taken as a parabola in each direction, which understates α and the polaron's mass where it flattens further out. Where it doesn't reach the phonons' energy, the parabola is fitted where it comes nearest to that, and is rough. In the coupling, a split-off band counts by its Boltzmann factor at 300 K, or is left out if it's over 0.04 eV away and flat in some direction. A polaron's mass is the conductivity mass times the factor that Feynman's whole solution gives for the ellipsoid that best fits its band."]}, "run_times": {"this_property": ["r²SCAN DFPT Γ-point phonons, permittivity and Born charges with their ground state (26 atoms, 3×3×3 k-mesh, 6×6×6 k-mesh for the field's response in a reduced basis): 22 min on 16 vCPUs (Intel Xeon).", "r²SCAN single point with band energies, 2 runs (26 atoms, 16 k-points): 36 s (bands at 49 k-points) and 88 s (bands at 190 k-points) on 16 vCPUs.", "r²SCAN single point with band energies, 3 runs (26 atoms, 16 k-points): from 18 s to 30 s (both of those: bands at 2 k-points) on 4 vCPUs (Intel Xeon), summing to 71 s.", "Together these used 6.4 vCPU-hours."]}}